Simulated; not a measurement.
{"formula": "AgSnTeSe", "space_group": "R-3m", "property": "plasma frequency and Fermi velocity", "method": {"name": "r²SCAN+rVV10", "program": "The DFT code and BoltzTraP2 26.3.1", "known_error": "In our tests on 28 metals, its plasma frequencies missed the measured ones by 13% in the median and were mostly too high, most of all in the magnets Fe and FeSn, at 1.7 and 2.6 times the measured."}, "notes": ["BoltzTraP2 interpolated the bands from 299 irreducible k-points. The sums over the Fermi surface are at 300 K, without spin–orbit coupling. The plasma frequency is Drude's, unscreened. All electrons are taken to have one mean free path λ, which isn't calculated. Correlations that make electrons heavier are left out."], "structure": {"cell": {"a": 4.184, "c": 42.382}, "sites": [["Ag", "6c", 0, 0, 0.1846], ["Sn", "6c", 0, 0, 0.4093], ["Te", "6c", 0, 0, 0.2964], ["Se", "6c", 0, 0, 0.1195]], "relaxed_in": "r²SCAN+rVV10", "starting_structure": "a calculated one from the Alexandria database"}, "values": {"plasma_frequency_eV": 3.39, "rms_fermi_velocity_1e5_m_per_s": 6.39, "resistivity_times_mean_free_path_1e-16_ohm_m2": 28.1, "lowest_plasma_frequency_eV": 2.57, "highest_plasma_frequency_eV": 3.73, "resistivity_times_mean_free_path_along_best_axis_1e-16_ohm_m2": 23.4, "resistivity_times_mean_free_path_along_worst_axis_1e-16_ohm_m2": 46.2}, "ground_state": {"method": "r²SCAN+rVV10", "program": "dft", "energy_above_hull_meV_per_atom": 72, "magnetic_order": "none"}, "notes_on_the_results": {"notes": ["The plasma frequency is 3.73 eV in the ab plane and 2.57 along c, with a root mean square of 3.39. On their own k-mesh, these sums have 0.29 states per eV and atom at the Fermi level.", "The resistivity times λ is 23.4 × 10⁻¹⁶ Ω m² in the ab plane and 46.2 along c, with a harmonic mean of 28.1."]}, "run_times": {"this_property": ["r²SCAN+rVV10 single point with band energies (8 atoms, 256 k-points, bands at 49 k-points): 16 s on 4 vCPUs (Intel Xeon).", "r²SCAN+rVV10 single point with band energies, 4 runs (8 atoms, 256 k-points): from 14 s (bands at 111 k-points) to 39 s (bands at 320 k-points) on 16 vCPUs (Intel Xeon), summing to 2.0 min.", "BoltzTraP2, band interpolation and Boltzmann transport, 3 runs (8 atoms, 2 bands): from 3 s (49 irreducible k-points) to 4 s (299 irreducible k-points) on 4 vCPUs (AMD EPYC), summing to 11 s.", "Together these used 34 vCPU-minutes."]}}